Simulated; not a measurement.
{"formula": "Co2MnO6", "space_group": "Cmce", "property": "refractive index and optical absorption", "method": {"name": "r²SCAN+U+rVV10 by independent particles, moved to HSE06's gap, without excitons, local fields, phonons or spin–orbit coupling", "program": "dft", "known_error": "We have no test on magnets, and in our tests on 54 other crystals with direct gaps over 1.2 eV, it missed the refractive index measured below the gap by 3% on average."}, "notes": ["In a magnet one shift for all transitions is crude, and those within an ion's own shell, which colour many such crystals, are missing. Its magnetic order, with its orbitals, has less symmetry than the given structure, and so adds to any difference between polarisations. Domains, or warmth, would average that part out. Local fields would lower the index and the absorption most for light polarised perpendicular to its layers. In our tests on four layered semiconductors, that index less the one within the layers was 0.2 to 0.6 too high, so a large birefringence may be half the real one, and a small one many times too small or of the wrong sign.", "The onsets share the error of HSE06's gap. In our tests on 44 magnetic insulators of 3d metals, HSE06 missed the measured gap, mostly an edge of absorption, by 0.7 eV on average, and was usually too wide.", "Coordinates of k are in the reciprocal axes of the conventional cell.", "The remaining notes are on the crystal's structure and ground state.", "In our tests on oxides, the gap in r²SCAN with a U missed measured ones by 0.5 eV on average, and was about as often too wide as too narrow.", "r²SCAN+U+rVV10 can choose the wrong magnetic order, or give one to a crystal that really has none."], "caution": "Some of these results are doubtful; see the notes after them.", "structure": {"cell": {"a": 8.486, "b": 4.877, "c": 8.888}, "sites": [["Co", "8d", 0.3334, 0, 0], ["Mn", "4a", 0, 0, 0], ["O", "8f", 0, 0.1626, 0.3943], ["O", "16g", 0.1683, 0.1682, 0.1053]], "relaxed_in": "r²SCAN+U+rVV10 (U = 2.3 eV on Co and 1.7 eV on Mn)", "starting_structure": "a calculated one from the Materials Project"}, "values": {"refractive_index_at_long_wavelengths": 2.72, "electronic_permittivity": 7.38, "refractive_index_at_589_nm": 3.01, "refractive_index_at_589_nm_by_polarisation": {"along a": 3.27, "along b": 3.23, "along c": 2.48}, "birefringence_at_long_wavelengths": 0.647, "birefringence_at_589_nm": 0.798, "abbe_number": null, "onset_of_direct_absorption_at_1_per_μm_eV": 2.54, "onset_above_band_gap_eV": 0.24, "onset_of_direct_absorption_at_10_per_μm_eV": 2.91, "direct_absorption_at_589_nm_per_μm": 0, "efficiency_of_an_ideal_solar_cell_0.5_μm_thick_by_direct_absorption_percent": 10.7}, "ground_state": {"method": "r²SCAN+U+rVV10", "program": "dft", "energy_above_hull_meV_per_atom": 168, "magnetic_order": "ferrimagnetic", "kind_of_order_is_decided_in_this_method": false}, "notes_on_the_results": {"notes": ["Those differ slightly, which adds to the error of any difference between the runs, and can by itself fail a check.", "Every transition is moved up by 0.95 eV, which makes the least direct gap 2.46 eV, as in HSE06. The band gap in HSE06 is 2.30 eV, and without phonons nothing is absorbed between the two.", "The transition across r²SCAN+U+rVV10's least direct gap, at a point near k = (0.01, 0.47, 0.03), is weak: its Kane energy 2|p|²/m is 0.05 eV, as a mean over polarisations (0.02 along a, 0.10 along b and 0.04 along c). That is summed over the 2 transitions within about 0.03 eV of the lowest. The first transition at that point whose mean Kane energy is 1 eV or more lies 1.45 eV higher.", "The polarisations' onsets lie close together: their spread, from where one reaches 1 per μm to where all do, is 0.05 eV.", "Up to 9 eV, the mean ε₂, smoothed by 0.1 eV, has peaks of 11 at 3.8 eV, 11 at 4.2 eV and 12 at 5.1 eV.", "The mean index rises by 0.3927 from 656 to 486 nm, for an Abbe number of 5.1, which doesn't count, since the crystal absorbs at or near those wavelengths.", "Sunlight (AM1.5G) offers 8.9 mA/cm² above the band gap of 2.30 eV, of which a film 500 nm thick on a mirror, with no reflection at its front, absorbs 5.8 by direct transitions. With only the radiative loss of a perfect absorber with that gap, a film's efficiency would be 10.7%.", "The remaining notes are on the crystal's structure and ground state.", "The magnetic order is undecided, since the lowest states are too close to rank with confidence.", "The gap depends on the order: in r²SCAN+U+rVV10 and on the same k-points, another state, with opposed spins and no net moment, has a gap that is 0.06 eV wider."]}, "run_times": {"this_property": ["HSE06 single point with band energies (18 atoms, 75 k-points, bands at 8 k-points, spin-polarised): 10 min on 16 vCPUs (AMD EPYC).", "PBEsol+U single point, 2 runs (18 atoms, 18 k-points, spin-polarised): 10 to 13 s each on 4 vCPUs (AMD EPYC).", "PBEsol+U search for the lowest filling of the orbitals (18 atoms, 18 k-points, spin-polarised, light settings): 2.1 min on 4 vCPUs (AMD EPYC).", "HSE06 single point with band energies (18 atoms, 75 k-points, bands at 8 k-points, spin-polarised): 98 s on 16 vCPUs (AMD EPYC).", "r²SCAN+U+rVV10 single point with independent-particle optics (18 atoms, 240 k-points, 120-point k-mesh for the optics, 163 bands, k·p interpolation between the k-points, spin-polarised): 87 s on 16 vCPUs (AMD EPYC).", "r²SCAN+U+rVV10 single point with independent-particle optics (18 atoms, 240 k-points, 1 k-point for the optics, 55 empty bands, spin-polarised): 1.9 min on 16 vCPUs (AMD EPYC).", "Together these used 4.2 vCPU-hours."]}}